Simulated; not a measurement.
{"film": "Rh", "face": "Rh(111)", "precursor": "Rh(acac)3", "co_reactants": ["B2H6"], "abbreviations": {"Hacac": "acetylacetone (enol), C5H8O2", "acac": "acetylacetonate, C5H7O2"}, "about": "A calculated cycle of thermal atomic layer deposition (ALD), in growth on one face of the film itself, so it says nothing of nucleation on another material. Its values are calculated, and use a measurement only where they say so. The precursor and the process may never have been tried, and volatility wasn't calculated. * marks an adsorbed species, (g) a gas and (s) a solid. Formulas show which atoms are joined, and no multiple bonds.", "caveat": "In rev-vdW-DF2's tests of this slab with Cl, CO and an adatom, a finer k-mesh than the energies' moved an energy of adsorption by up to 0.01 eV (0.6%), a wider cell (where the site was the same) by 0.04 eV (2.1%), and more held layers by 0.06 eV (3.0%), where the percentages are of those energies' mean size. The clean slab has no moment in rev-vdW-DF2, but r²SCAN+rVV10 has a magnetic state that is 3 meV an atom lower, which isn't used.", "series": ["Thermal ALD on Rh(111) with B2H6, in which the metal's precursor changes", "Thermal ALD on Rh(111) from Rh(acac)3, in which the co-reactant changes", "Thermal ALD from Rh(acac)3 and B2H6, in which the film or its face changes"], "conditions": "Rh(acac)3 at 10 Pa for 2 s, then B2H6 at 100 Pa for 10 s, each followed by 5 s in vacuum. Single BH3 units are in equilibrium with larger molecules, which are taken to land as such units with no barrier.", "method": {"slab": "The slab was cut from the crystal at rev-vdW-DF2's lattice (a = 3.811 Å), and is 6.6 Å thick, with its lowest 50% of atoms held.", "dft": "Plane-wave PAW DFT in our DFT code. Each adsorbed fragment and each step was calculated alone on a slab about 11 to 14 Å wide. Learned potentials proposed poses and paths, and rev-vdW-DF2 gave the structures and the adsorbates' harmonic vibrations. r²SCAN+rVV10, optB88-vdW and RPBE are single points on those. optB88-vdW is close kin to rev-vdW-DF2, so their agreement shows little. RPBE has no dispersion, and can leave a molecule unbound on those structures, which acts as a false barrier to its landing, so its kinetics means little for bulky precursors. r²SCAN+rVV10 would make this slab a magnet, so for states with a moment it ran without spin, and rev-vdW-DF2's change with spin was added. ", "network": "The steps were listed by rule: the loss of each ligand, the scissions of small fragments, chosen transfers of H and of ligands, and the ways to volatile products. A step outside that list may be faster. A metal complex or silane that any of our cycles doses is taken only in the pose in which it lands, even where a step makes it on the face. Some have a form that is lower by 0.2 to about 2 eV, so such a step can be far too slow. A larger ligand breaks down only by the one or two routes that a rough search with the learned potential PET-MAD found easiest, and takes H in one order. That choice matters: for one Ru precursor, adding other cycles' carbon fragments cut the growth 7 to 600 times, and the precursor's own deposition thousands of times.", "rates": "Harmonic transition-state theory, on the adsorbates' own modes less a saddle's lowest, with those under 50 cm⁻¹ raised to that, and ideal gases with their full entropy. There's no tunnelling, and equivalent paths count once. Diffusion and a molecule's landing in its adsorbed state are assumed to have no barrier. An atom joins or leaves a solid, with no barrier, as a bare adatom. On a flat face a lone one usually lies well above the solid, so the last ligand may leave more easily at a real step or island. A metal atom can also do so with one of the face's O, as at a kink, and in a further run with one halogen. Either can give etching, which may or may not be real. Where DFT's layers of a compound film's own elements, or of Al or Zn, gather into islands, atoms also pass straight between those and the solids, which can speed etching as well as growth, though a step's values are a lone adatom's. Other atoms first have to leave theirs.", "simulation": "Our own mean-field rate equations, with 15 sites a nm² and nothing fitted to measurements, ran from the clean face for up to 100 cycles. Residues can go on building up for thousands, so even a growth that isn't marked as still changing may later fall, or stop. By-products never return, one with a metal, Si or B but no C or H leaves no faster than its vapour pressure in that functional allows (where it isn't also a reactant, and the calculated solids and 100 Pa of O2 can make it up; RPBE's is often many powers of ten above the others', and can give false etching), and the face keeps its structure. In a cycle, residues stay on top and block the face, and a solid that their chemical potentials favour is only noted. The precursor was also run by itself, on the steps that all its cycles on this face share, and once more with its metal's carbides, nitrides, oxides and phosphides free to grow and one atomic layer of the film within reach. Any carbon of its own can also become graphite, with no barrier, in a third such run, and in no other. In those three its own O, and its N except on a nitride, are crowded as its other fragments are. No other solid has a surface of its own, so the model can miss the growth of an oxide that ends a real window. The cycles ended sooner only where they repeated exactly, or were very slow to integrate. Any others are marked as still changing if their deposit varied by over 5% plus 0.005 atoms a nm² in the last 30, unless they swing. A swing's mean can depend on the time steps. Si or B that nothing takes up stays adsorbed, so its dose limits itself by assumption. Bare foreign adatoms that are under 1e-20 a site name no solid, unless the face also holds islands of them, or bare carbon chains.", "crowding": "A fragment's binding weakens as in DFT's layers of it, or of one with the same two or more atoms other than H, and steeply beyond the densest, which a small cell can make too sharp for a large ligand. Any other, and NH3, is raised by the layer's spreading pressure times its van der Waals footprint, and if it's volatile by at most its binding. Any attraction in DFT's layers is left out, unless single atoms gather into islands. A gas with a calculated vapour pressure counts as volatile above 1e-4 Pa, a sharp switch that can itself start or stop the growth. Only this cycle's own layers lend their curves, so another cycle on this face may crowd the same fragment differently. A molecule that may lie on top of the layer takes almost no room, so one that evaporates slowly can pile up past a layer. A metal complex's saddle is raised as its reactants are, and any other by the mean of its two sides. There are no hydrogen bonds between unlike species, so NH3 and H2O are hindered too much. In 5678 of our rev-vdW-DF2 calculations of a fragment or a saddle in a layer of another, made after this rule was chosen, the mean rise was 0.52 eV, and 0.80 eV by this rule, whose mean error was 0.50 eV (77% of the rises' mean size). 40% of those layers were of O, CO, Cl or F, and 75% on pure metals. A full layer can jam, since a step's products need their whole size in it, which can give a false lack of growth. Growth can be very sensitive to those sizes: making one residue 7% smaller cut one cycle's a hundredfold, and giving fragments that differ only in H their own sizes, in place of one, moved some onsets by over 200 K, in several functionals alike. The model also assumes that H crowds only H, that bare metal atoms crowd only each other, that a co-reactant's own O, N, halogen, Si, B, Al or Zn species crowd only each other (but for O beside a halide or oxide precursor), and that all the rest crowd each other. In DFT's layers those groups do crowd each other. The assumption stands in for a real layer's defects and for reactions on top of it, so the groups' amounts can add up to more than a real face holds. One further run has a single group. Where a layer was calculated in two cells, and its lone fragment binds more strongly in the wider one than in the narrower, that gain is left out, as is any smaller repulsion. B with one or two H or halogens and no layer of its own is assumed to be crowded as B is, since by its footprint a full layer of B could never leave."}, "checks_against_measurements": ["This model missed our pass mark against published processes (70% of each outcome right, and temperatures within 50 K, better than guessing their median and 75% in order). So did an earlier version, whose cases guided its changes. It ran at its own doses, on flat faces, and is fitted to no case, but wasn't built blind to any. Growth counted, self-limited or not, at any temperature that the paper tried, unless one foreign solid stayed favoured. The figures are rev-vdW-DF2's. Its new cases are too few for a pass. Of 6 processes that grew the metal, it grew it in 3, but all of those are just old cases with one more dose. In 6 that grew an oxide or a nitride, it grew no metal, but nothing else either. For 7 precursors, its temperatures of decomposition were a mean 219 K from the published ones (42% of the absolute temperature; +162 K with its sign), or 120 K (23%; +40 K) if their carbon can become graphite, against 85 K for guessing their median. Many of the published ones are only upper bounds, and one is disputed. On the old cases, which are no test of the changes, it grew the metal in 19 of the 24 that did (RPBE in 4, and rev-vdW-DF2 in 2 if every adsorbate crowds every other), and wrongly in 3 of the 11 that didn't. It was off by 78 K (16%; +58 K) in 18 lowest reported temperatures of growth, against 47 K for guessing, and by 267 K (50%; +255 K) in 8 of decomposition, or 126 K (24%; +37 K) with graphite, against 86 K. Temperatures outside 50 to 650 °C count as those ends, and without graphite 9 of the 15 precursors didn't decompose below 650 °C. Most of the processes that grew the metal burn the ligands of Ru, Rh or Ir, and none confirms the model's growth from a chloride, or of a silicide or an aluminide.", "Against the tabulated enthalpies of 26 whole reactions of 12 precursors (halides, carbonyls and RuO₄), for each molecule of precursor, the mean absolute error was 1.57 eV (47% of the mean size) in rev-vdW-DF2, 1.59 (47%) in r²SCAN+rVV10, 1.94 (57%) in optB88-vdW and 1.76 (52%) in RPBE. Every one was too far uphill in every method, so the methods' spread doesn't show this error. VASP repeated three of them in all but RPBE, and was a further 0.05 to 0.36 eV uphill (2% to 13% of the error). In rev-vdW-DF2, 93 differences between them of over 0.3 eV (5.1 on average) were 15% off, and 95% had the right sign. So rev-vdW-DF2 missed our pass mark (0.5 eV and 15%). For 3 that burn two precursors' ligands, the mean absolute error was 5.53 eV (8.9% of the mean size) in rev-vdW-DF2, 4.46 (7.1%) in r²SCAN+rVV10, 5.67 (9.1%) in optB88-vdW and 4.88 (7.8%) in RPBE. So rev-vdW-DF2 missed our pass mark (the same).", "Against 15 barriers of small molecules on Ru, Rh, Ir and NiAl, derived from measurements (three are those of functionals that match molecular beams, one of them RPBE), the mean absolute error was 0.41 eV (46% of the mean size) in rev-vdW-DF2, 0.50 (55%) in r²SCAN+rVV10, 0.35 (39%) in optB88-vdW and 0.16 (18%) in RPBE. On average rev-vdW-DF2 put the 7 from the gas 0.56 eV (77%) too low, the 5 splittings on the surface 0.29 eV (31%) too low and the 3 recombinations 0.28 eV (22%) too high. In rev-vdW-DF2, 29 differences between them of over 0.2 eV (0.87 on average) were 58% off, and 86% had the right sign. So rev-vdW-DF2 missed our pass mark (0.2 eV and 25%, with differences under 50% off and 85% right in sign). RPBE met it. Trends between faces are barely tested. No measured case had a halogen, a precursor or a large ligand, or was on Mo or a silicide.", "Against 9 binding energies of H, O and small molecules on Ru, Rh and Ir, derived from measurements, the mean absolute error was 0.33 eV (29% of the mean size) in rev-vdW-DF2, 0.49 (43%) in r²SCAN+rVV10, 0.33 (29%) in optB88-vdW and 0.29 (25%) in RPBE. In rev-vdW-DF2, all of them were too strong. RPBE's error is mostly that of NH₃ and two alkanes, which it binds too weakly or not at all. In rev-vdW-DF2, 7 differences between them of over 0.2 eV (0.61 on average) were 25% off, and 100% had the right sign. So rev-vdW-DF2 missed our pass mark (0.2 eV and 25%, with differences under 50% off and 85% right in sign). Trends between faces are barely tested. No measured case had a halogen, a precursor or a large ligand, or was on Mo or a compound."], "this_network": {"fragments": 59, "steps": {"with a saddle": 82, "with no saddle on their lowest proposed path": 1, "with an estimated top": 3}, "layers": 13}, "how_steps_are_given": "Each functional's list is the reaction energy and the barrier (electronic, in eV), and log10 of the rate constant per second at 200, 300 and 400 °C. All are for the bare face, and count from reactants that lie apart, so crowding changes them. A rate is the constant times each reactant's coverage, and a landing's is for one site at its dose's pressure. The bonds and the prefactor are rev-vdW-DF2's, and the prefactor goes with the electronic barrier at 300 °C. The lists of fastest steps rank only scissions, chosen transfers and desorption, and not additions or most other reverse steps, which may be faster.", "cycle": {"simulation": "rev-vdW-DF2's at 400 °C", "outcome": "no growth of Rh, with solid B favoured", "route": "A closed route for one unit of film, which doesn't run at any useful rate. It's pieced together from the commonest steps in any of that simulation's cycles, with a preference for taking up a co-reactant and for ordinary by-products.", "net": {"reaction": "Rh(acac)3(g) + 3/2 BH3(g) → Rh(s) + 3/2 BH2OC(CH3)(CHC(CH3)(O))(g) + 3/2 Hacac(g)", "electronic energy, and free energy at 200, 300 and 400 °C with each gas at 1 bar, in eV": {"rev-vdW-DF2": [-3.44, -3.91, -4.03, -4.14], "r²SCAN+rVV10": [-3.22, -3.7, -3.81, -3.92], "optB88-vdW": [-3.08, -3.56, -3.67, -3.78], "RPBE": [-3.52, -3.99, -4.11, -4.22]}, "agreement": "The functionals agree on the sign at 300 °C, where they differ by up to 0.44 eV, or 11% of its mean size.", "by_other_methods": {"about": "Enthalpy at 298 K, partly from measurement. The gases and the solid's free atoms are in each method, in Gaussians, with rev-vdW-DF2's vibrations. The atoms condense by their elements' measured enthalpies of sublimation (CRC Handbook, 2000), and a compound forms from its elements in rev-vdW-DF2. It has no spin–orbit coupling, whose lowering of a heavy atom would put deposition further downhill. No rate or simulation uses it. Against the tabulated enthalpies of 12 reductions of gaseous halides and oxides by H₂, the mean absolute error was 0.46 eV (20% of the mean size) in ωB97M-V, 0.55 (23%) in ωB97M(2) and 0.35 (15%) in CCSD(T). So ωB97M-V missed our pass mark (0.5 eV and 15%). On the 26 reactions by which the slabs' methods were checked, the mean absolute error was 0.72 eV (21% of the mean size) in ωB97M-V, 0.85 (25%) in ωB97M(2) and 0.32 (9.4%) in CCSD(T). On the 3 that burn ligands, the mean absolute error was 1.68 eV (2.7% of the mean size) in ωB97M-V, 1.68 (2.7%) in ωB97M(2) and 0.32 (2.1%) in CCSD(T) (on the 1 that gave a value). No scored case had Rh or Ir.", "enthalpy_at_25_°C_eV": {"ωB97M-V": -3.78, "ωB97M(2)": -3.24}}}, "doses": [{"dose": "Rh(acac)3", "sum": "Rh(acac)3(g) + 9/2 CH* + 3/2 B* → Rh(s) + 3/2 BH2OC(CH3)(CHC(CH3)(O))(g) + 3/2 Hacac(g) + 9/2 C*", "steps": [{"step": "Rh(acac)3(g) → Rh(acac)3*", "rev-vdW-DF2": [-2.44, 0.0, 3.6, 3.6, 3.5], "r²SCAN+rVV10": [-3.27, 0.0, 3.6, 3.6, 3.5], "optB88-vdW": [-2.52, 0.0, 3.6, 3.6, 3.5], "RPBE": [1.55, 1.55, -21.9, -19.1, -17.1]}, {"step": "Rh(acac)3* → Rh(acac)2* + acac*", "note": "Its top isn't a converged saddle, but is held where a learned potential's was.", "rev-vdW-DF2": [-1.3, 0.82, 5.0, 6.5, 7.5], "r²SCAN+rVV10": [-1.54, 0.94, 3.7, 5.4, 6.6], "optB88-vdW": [-1.12, 0.77, 5.5, 6.9, 7.9], "RPBE": [-0.33, 0.83, 4.8, 6.4, 7.4], "log10_prefactor": 13.7}, {"step": "Rh(acac)2* → Rh(acac)* + acac*", "times": "1/2", "note": "Its top is the highest of several saddles.", "rev-vdW-DF2": [0.8, 1.12, 2.2, 4.3, 5.8], "r²SCAN+rVV10": [0.98, 1.29, 0.4, 2.9, 4.6], "optB88-vdW": [0.78, 1.1, 2.5, 4.5, 6.0], "RPBE": [0.25, 0.79, 5.8, 7.3, 8.3], "bonds_at_the_saddle": "Rh–O 2.73 Å", "log10_prefactor": 14.2}, {"step": "CH* → C* + H*", "times": "9/2", "rev-vdW-DF2": [0.28, 1.03, 3.5, 5.2, 6.4], "r²SCAN+rVV10": [0.17, 0.98, 3.9, 5.6, 6.8], "optB88-vdW": [0.35, 1.09, 2.8, 4.6, 5.9], "RPBE": [0.37, 1.1, 2.7, 4.5, 5.9], "bonds_at_the_saddle": "C–H 1.61 Å", "log10_prefactor": 14.2}, {"step": "Rh(acac)2* + H* → Rh(acac)* + Hacac*", "times": "1/2", "note": "Its top isn't a converged saddle, but is held where a learned potential's was.", "rev-vdW-DF2": [0.91, 1.64, -3.4, -0.1, 2.3], "r²SCAN+rVV10": [1.15, 1.96, -6.8, -2.9, -0.1], "optB88-vdW": [0.89, 1.56, -2.6, 0.6, 2.8], "RPBE": [0.31, 1.09, 2.4, 4.7, 6.4], "log10_prefactor": 14.3}, {"step": "Rh(acac)* + H* → Rh* + Hacac*", "note": "Its top is the highest of several saddles.", "rev-vdW-DF2": [0.25, 1.12, 1.5, 3.5, 4.9], "r²SCAN+rVV10": [0.26, 1.26, 0.0, 2.3, 3.8], "optB88-vdW": [0.34, 1.16, 1.1, 3.1, 4.6], "RPBE": [0.57, 1.36, -1.1, 1.3, 3.0], "bonds_at_the_saddle": "Rh–O 2.03 Å, O–H 1.41 Å", "log10_prefactor": 13.3}, {"step": "Hacac* → Hacac(g)", "times": "3/2", "rev-vdW-DF2": [1.58, 1.58, 3.0, 5.9, 7.9], "r²SCAN+rVV10": [2.06, 2.06, -2.1, 1.7, 4.3], "optB88-vdW": [1.57, 1.57, 3.2, 6.0, 8.0], "RPBE": [-0.33, 0.0, 13.0, 13.1, 13.1], "log10_prefactor": 19.8}, {"step": "B* + H* → BH*", "times": "3/2", "rev-vdW-DF2": [-0.15, 0.34, 9.7, 10.4, 10.9], "r²SCAN+rVV10": [-0.03, 0.37, 9.5, 10.2, 10.7], "optB88-vdW": [-0.24, 0.33, 9.9, 10.5, 10.9], "RPBE": [-0.28, 0.33, 9.9, 10.5, 11.0], "bonds_at_the_saddle": "B–H 1.91 Å", "log10_prefactor": 13.4}, {"step": "BH* + H* → BH2*", "times": "3/2", "rev-vdW-DF2": [0.19, 0.2, 10.9, 11.3, 11.7], "r²SCAN+rVV10": [0.2, 0.22, 10.7, 11.2, 11.6], "optB88-vdW": [0.18, 0.19, 10.9, 11.4, 11.8], "RPBE": [0.15, 0.18, 11.2, 11.6, 11.9], "bonds_at_the_saddle": "B–H 1.80 Å", "log10_prefactor": 13.1}, {"step": "acac* + BH2* → BH2OC(CH3)(CHC(CH3)(O))*", "times": "3/2", "rev-vdW-DF2": [-0.11, 0.45, 7.5, 8.3, 8.9], "r²SCAN+rVV10": [-0.08, 0.5, 6.9, 7.9, 8.6], "optB88-vdW": [-0.04, 0.47, 7.3, 8.2, 8.8], "RPBE": [0.02, 0.58, 6.1, 7.2, 8.0], "bonds_at_the_saddle": "B–O 1.95 Å", "log10_prefactor": 12.3}, {"step": "BH2OC(CH3)(CHC(CH3)(O))* → BH2OC(CH3)(CHC(CH3)(O))(g)", "times": "3/2", "rev-vdW-DF2": [1.84, 1.84, -1.7, 1.9, 4.4], "r²SCAN+rVV10": [2.45, 2.45, -8.2, -3.4, -0.1], "optB88-vdW": [1.62, 1.62, 0.6, 3.8, 6.1], "RPBE": [-0.3, 0.0, 13.0, 13.1, 13.1], "log10_prefactor": 18.1}, {"step": "Rh* → Rh(s)", "reaction_energy_eV": {"rev-vdW-DF2": -1.55, "r²SCAN+rVV10": -1.62, "optB88-vdW": -1.47, "RPBE": -1.36}}]}, {"dose": "B2H6", "sum": "3/2 BH3(g) + 9/2 C* → 9/2 CH* + 3/2 B*", "steps": [{"step": "BH3(g) → BH3*", "times": "3/2", "rev-vdW-DF2": [-2.69, 0.0, 0.8, 2.4, 3.6], "r²SCAN+rVV10": [-3.05, 0.0, 0.1, 1.9, 3.2], "optB88-vdW": [-2.44, 0.0, 1.4, 2.9, 4.0], "RPBE": [-2.04, 0.0, 1.3, 2.9, 4.0]}, {"step": "BH3* → BH2* + H*", "times": "3/2", "rev-vdW-DF2": [-0.12, 0.1, 13.0, 13.1, 13.1], "r²SCAN+rVV10": [-0.12, 0.12, 12.8, 13.0, 13.1], "optB88-vdW": [-0.13, 0.07, 13.0, 13.1, 13.1], "RPBE": [-0.17, 0.03, 13.0, 13.1, 13.1], "bonds_at_the_saddle": "B–H 1.95 Å", "log10_prefactor": 13.9}, {"step": "BH2* → BH* + H*", "times": "3/2", "rev-vdW-DF2": [-0.19, 0.01, 13.0, 13.1, 13.1], "r²SCAN+rVV10": [-0.2, 0.01, 13.0, 13.1, 13.1], "optB88-vdW": [-0.18, 0.01, 13.0, 13.1, 13.1], "RPBE": [-0.15, 0.03, 13.0, 13.0, 13.1], "bonds_at_the_saddle": "B–H 1.80 Å", "log10_prefactor": 13.2}, {"step": "BH* → B* + H*", "times": "3/2", "rev-vdW-DF2": [0.15, 0.49, 8.3, 9.2, 9.7], "r²SCAN+rVV10": [0.03, 0.39, 9.4, 10.0, 10.5], "optB88-vdW": [0.24, 0.57, 7.5, 8.5, 9.2], "RPBE": [0.28, 0.6, 7.1, 8.2, 8.9], "bonds_at_the_saddle": "B–H 1.91 Å", "log10_prefactor": 13.5}, {"step": "C* + H* → CH*", "times": "9/2", "rev-vdW-DF2": [-0.28, 0.74, 5.5, 6.9, 7.8], "r²SCAN+rVV10": [-0.17, 0.82, 4.7, 6.2, 7.3], "optB88-vdW": [-0.35, 0.74, 5.5, 6.9, 7.9], "RPBE": [-0.37, 0.73, 5.6, 7.0, 8.0], "bonds_at_the_saddle": "C–H 1.61 Å", "log10_prefactor": 13.4}]}]}, "competing_reactions": {"fastest_steps_of_each_reactant_and_ligand": {"Rh(acac)3*": [{"step": "Rh(acac)3* → Rh(CH3C(O)CHC(CH2)O)(acac)2* + H*", "rev-vdW-DF2": [-1.2, 0.39, 10.1, 10.6, 10.9], "r²SCAN+rVV10": [-1.55, 0.33, 10.7, 11.1, 11.4], "optB88-vdW": [-1.04, 0.5, 8.9, 9.6, 10.1], "RPBE": [0.23, 0.5, 8.9, 9.6, 10.1], "bonds_at_the_saddle": "C–H 1.39 Å", "log10_prefactor": 14.0}, {"step": "Rh(acac)3* → Rh(acac)2* + acac*", "values": "as above"}, {"step": "Rh(acac)3* → Rh(acac)3(g)", "rev-vdW-DF2": [2.44, 2.44, -4.0, 0.6, 3.9], "r²SCAN+rVV10": [3.27, 3.27, -12.9, -6.7, -2.4], "optB88-vdW": [2.52, 2.52, -4.8, 0.0, 3.3], "RPBE": [-1.55, 0.0, 13.0, 13.1, 13.1], "log10_prefactor": 22.1}], "BH3*": [{"step": "BH3* → BH2* + H*", "values": "as above"}, {"step": "BH3* → BH3(g)", "rev-vdW-DF2": [2.69, 2.69, -12.1, -7.1, -3.6], "r²SCAN+rVV10": [3.05, 3.05, -15.9, -10.3, -6.3], "optB88-vdW": [2.44, 2.44, -9.5, -4.9, -1.8], "RPBE": [2.04, 2.04, -5.2, -1.4, 1.3], "log10_prefactor": 16.6}], "acac*": [{"step": "acac* → CH3C(O)CHC(CH2)O* + H*", "rev-vdW-DF2": [-0.29, 0.39, 10.5, 11.1, 11.4], "r²SCAN+rVV10": [-0.41, 0.32, 11.2, 11.6, 11.9], "optB88-vdW": [-0.25, 0.46, 9.8, 10.4, 10.9], "RPBE": [-0.26, 0.43, 10.1, 10.7, 11.2], "bonds_at_the_saddle": "C–H 1.42 Å", "log10_prefactor": 14.5}]}, "the_precursor_alone": {"about": "One dose and purge of the precursor on the clean face at 400 °C, in rev-vdW-DF2's simulation.", "gases_given_off_less_taken_up_per_nm2": {"H2(g)": 6.1, "CO(g)": 3.5, "Rh(acac)3(g)": -0.58}, "left_on_each_nm2": {"C*": 4.0, "C2*": 0.59}, "one_of_its_routes": "Rh(acac)3(g) → Rh(s) + 6 CO(g) + 21/2 H2(g) + 9 C*", "steps": [{"step": "Rh(acac)3(g) → Rh(acac)3*", "values": "as above"}, {"step": "Rh(acac)3* → Rh(CH3C(O)CHC(CH2)O)(acac)2* + H*", "values": "as above"}, {"step": "Rh(CH3C(O)CHC(CH2)O)(acac)2* → Rh(acac)2* + CH3C(O)CHC(CH2)O*", "rev-vdW-DF2": [-0.39, 0.96, 4.5, 6.2, 7.5], "r²SCAN+rVV10": [-0.4, 1.09, 3.1, 5.1, 6.5], "optB88-vdW": [-0.33, 0.92, 5.0, 6.6, 7.8], "RPBE": [-0.82, 0.56, 8.7, 9.8, 10.5], "bonds_at_the_saddle": "Rh–O 2.72 Å", "log10_prefactor": 14.7}, {"step": "Rh(acac)2* → Rh(CH3C(O)CHC(CH2)O)(acac)* + H*", "rev-vdW-DF2": [-0.42, 0.42, 10.5, 11.1, 11.5], "r²SCAN+rVV10": [-0.53, 0.39, 10.7, 11.3, 11.7], "optB88-vdW": [-0.36, 0.47, 9.9, 10.6, 11.1], "RPBE": [-0.28, 0.41, 10.6, 11.2, 11.6], "bonds_at_the_saddle": "C–H 1.41 Å", "log10_prefactor": 14.8}, {"step": "Rh(CH3C(O)CHC(CH2)O)(acac)* → Rh(acac)* + CH3C(O)CHC(CH2)O*", "note": "Its top is the highest of several saddles.", "rev-vdW-DF2": [0.93, 1.29, 0.2, 2.7, 4.3], "r²SCAN+rVV10": [1.1, 1.36, -0.5, 2.1, 3.8], "optB88-vdW": [0.89, 1.26, 0.6, 2.9, 4.6], "RPBE": [0.27, 1.07, 2.7, 4.7, 6.0], "bonds_at_the_saddle": "Rh–O 2.47 Å", "log10_prefactor": 14.0}, {"step": "Rh(acac)* → Rh(CH3C(O)CHC(CH2)O)* + H*", "rev-vdW-DF2": [-0.53, 0.35, 9.9, 10.3, 10.6], "r²SCAN+rVV10": [-0.7, 0.29, 10.5, 10.8, 11.0], "optB88-vdW": [-0.42, 0.46, 8.8, 9.4, 9.8], "RPBE": [-0.15, 0.61, 7.1, 8.0, 8.7], "bonds_at_the_saddle": "C–H 1.40 Å", "log10_prefactor": 13.4}, {"step": "Rh(CH3C(O)CHC(CH2)O)* → Rh* + CH3C(O)CHC(CH2)O*", "rev-vdW-DF2": [0.39, 0.71, 5.3, 6.6, 7.6], "r²SCAN+rVV10": [0.37, 0.68, 5.6, 6.9, 7.8], "optB88-vdW": [0.41, 0.71, 5.3, 6.6, 7.6], "RPBE": [0.4, 0.77, 4.7, 6.2, 7.2], "bonds_at_the_saddle": "Rh–O 2.38 Å", "log10_prefactor": 12.9}, {"step": "CH3C(O)CHC(CH2)O* → CH2C(O)CHC(CH2)O* + H*", "times": "3", "rev-vdW-DF2": [-0.4, 0.26, 10.7, 10.9, 11.1], "r²SCAN+rVV10": [-0.52, 0.2, 11.3, 11.4, 11.6], "optB88-vdW": [-0.29, 0.39, 9.3, 9.8, 10.2], "RPBE": [-0.12, 0.52, 7.9, 8.7, 9.2], "bonds_at_the_saddle": "C–H 1.44 Å", "log10_prefactor": 13.2}, {"step": "CH2C(O)CHC(CH2)O* → CH2C(O)CHC(CH)O* + H*", "times": "3", "rev-vdW-DF2": [0.54, 1.13, 3.2, 5.1, 6.4], "r²SCAN+rVV10": [0.63, 1.24, 2.0, 4.1, 5.5], "optB88-vdW": [0.62, 1.2, 2.4, 4.4, 5.8], "RPBE": [0.38, 0.99, 4.7, 6.3, 7.4], "bonds_at_the_saddle": "C–H 1.58 Å", "log10_prefactor": 15.0}, {"step": "CH2C(O)CHC(CH)O* → CH2C(O)CHCO* + CH*", "times": "3", "rev-vdW-DF2": [-0.68, 0.52, 7.8, 8.7, 9.4], "r²SCAN+rVV10": [-0.86, 0.52, 7.8, 8.7, 9.4], "optB88-vdW": [-0.59, 0.6, 7.0, 8.1, 8.8], "RPBE": [-0.45, 0.65, 6.4, 7.6, 8.4], "bonds_at_the_saddle": "C–C 1.82 Å", "log10_prefactor": 13.3}, {"step": "CH2C(O)CHCO* → CH2C(CH)O* + CO*", "times": "3", "rev-vdW-DF2": [-0.26, 0.82, 5.4, 6.9, 7.9], "r²SCAN+rVV10": [-0.28, 0.91, 4.4, 6.1, 7.3], "optB88-vdW": [-0.23, 0.81, 5.5, 7.0, 8.0], "RPBE": [-0.44, 0.6, 7.7, 8.8, 9.6], "bonds_at_the_saddle": "C–C 1.83 Å", "log10_prefactor": 14.1}, {"step": "CH2C(CH)O* → CH2C(C)O* + H*", "times": "3", "rev-vdW-DF2": [-0.1, 0.45, 10.3, 10.9, 11.4], "r²SCAN+rVV10": [-0.17, 0.56, 9.1, 10.0, 10.6], "optB88-vdW": [-0.02, 0.47, 10.1, 10.8, 11.3], "RPBE": [-0.04, 0.23, 12.6, 12.9, 13.1], "bonds_at_the_saddle": "C–H 1.55 Å", "log10_prefactor": 14.9}, {"step": "CH2C(C)O* → CH2CO* + C*", "times": "3", "rev-vdW-DF2": [-0.29, 0.55, 8.4, 9.3, 10.0], "r²SCAN+rVV10": [-0.39, 0.65, 7.3, 8.5, 9.3], "optB88-vdW": [-0.27, 0.54, 8.5, 9.4, 10.1], "RPBE": [-0.27, 0.39, 10.1, 10.8, 11.2], "bonds_at_the_saddle": "C–C 1.99 Å", "log10_prefactor": 14.2}, {"step": "CH2CO* → CHCO* + H*", "times": "3", "rev-vdW-DF2": [-0.17, 0.5, 9.6, 10.3, 10.8], "r²SCAN+rVV10": [-0.14, 0.56, 8.9, 9.7, 10.3], "optB88-vdW": [-0.12, 0.55, 9.0, 9.8, 10.4], "RPBE": [-0.26, 0.4, 10.6, 11.2, 11.6], "bonds_at_the_saddle": "C–H 1.54 Å", "log10_prefactor": 14.7}, {"step": "CHCO* → CO* + CH*", "times": "3", "rev-vdW-DF2": [-1.19, 0.24, 11.0, 11.4, 11.7], "r²SCAN+rVV10": [-1.33, 0.2, 11.4, 11.8, 12.0], "optB88-vdW": [-1.13, 0.32, 10.1, 10.7, 11.0], "RPBE": [-1.11, 0.31, 10.2, 10.8, 11.1], "bonds_at_the_saddle": "C–C 1.59 Å", "log10_prefactor": 13.5}, {"step": "CO* → CO(g)", "times": "6", "rev-vdW-DF2": [2.1, 2.1, -5.7, -1.9, 0.7], "r²SCAN+rVV10": [2.3, 2.3, -7.8, -3.7, -0.8], "optB88-vdW": [2.0, 2.0, -4.6, -1.0, 1.5], "RPBE": [1.58, 1.58, -0.2, 2.7, 4.6], "log10_prefactor": 16.6}, {"step": "CH* → C* + H*", "times": "6", "values": "as above"}, {"step": "2 H* → H2*, with no saddle by assumption", "times": "21/2", "note": "Many starts of H2* fell apart as they relaxed on the learned potential PET-MAD, so the simulation lets it split and rejoin with no saddle, beside any path that has one. DFT didn't test that.", "reaction_energy_eV": {"rev-vdW-DF2": 0.57, "r²SCAN+rVV10": 0.62, "optB88-vdW": 0.53, "RPBE": 0.53}}, {"step": "H2* → H2(g)", "times": "21/2", "rev-vdW-DF2": [0.47, 0.47, 9.4, 10.2, 10.7], "r²SCAN+rVV10": [0.65, 0.65, 7.4, 8.6, 9.3], "optB88-vdW": [0.39, 0.39, 10.3, 10.9, 11.3], "RPBE": [0.22, 0.22, 12.0, 12.3, 12.6], "log10_prefactor": 14.3}, {"step": "Rh* → Rh(s)", "values": "as above"}]}, "by_thermodynamics": {"about": "Each reactant's most favourable overall reaction by itself or with the film, whatever its rate, among the calculated solids and this network's gases, by rev-vdW-DF2's free energy at 300 °C.", "Rh(acac)3": {"reaction": "Rh(acac)3(g) → Rh(s) + 27/4 C(s) + 3 CO2(g) + 21/4 CH4(g)", "electronic energy, and free energy at 200, 300 and 400 °C with each gas at 1 bar, in eV": {"rev-vdW-DF2": [-4.12, -9.22, -10.18, -11.11], "r²SCAN+rVV10": [-3.84, -8.94, -9.89, -10.83], "optB88-vdW": [-4.01, -9.11, -10.07, -11.0], "RPBE": [-4.95, -10.05, -11.01, -11.94]}, "agreement": "The functionals agree on the sign at 300 °C, where they differ by up to 1.12 eV, or 11% of its mean size."}, "B2H6": {"reaction": "14/3 Rh(s) + B2H6(g) → 2/3 Rh7B3(s) + 3 H2(g)", "electronic energy, and free energy at 200, 300 and 400 °C with each gas at 1 bar, in eV": {"rev-vdW-DF2": [-1.69, -3.19, -3.42, -3.66], "r²SCAN+rVV10": [-1.69, -3.18, -3.42, -3.66], "optB88-vdW": [-1.39, -2.88, -3.12, -3.36], "RPBE": [-1.43, -2.92, -3.15, -3.4]}, "agreement": "The functionals agree on the sign at 300 °C, where they differ by up to 0.30 eV, or 9% of its mean size."}}, "decomposition_in_the_gas": {"method": "Single points in Gaussian bases in our DFT code, on PBE0-D3(BJ) structures, for the single steps that a search with the learned potential OrbMol-v2 found likeliest. Saddles have transition-state theory's rates, and bonds that break without one a ceiling, from rejoining at every collision. The rates are for 10 Pa of the vapour in 100 Pa of N2, and are forward ones alone, so less is lost where the products rejoin. Surfaces, chains and routes of several steps aren't counted, and can be far faster. Against 5 measured rates of silanes' and aluminium alkyls' eliminations at high pressure, the rates were off by a mean factor of 18.1 in ωB97M-V, 19.8 in PBE0-D3(BJ) and 86.0 in r²SCAN-D4. As free-energy barriers, in ωB97M-V, 8 differences between them of over 0.2 eV (0.68 on average) were 29% off, and 100% had the right sign. So ωB97M-V missed our pass mark (tenfold, with differences under 50% off and 85% right in sign). No transition metal's rate was checked, nor the slowing at low pressure. These rates aren't in the simulation.", "Rh(acac)3": {"fastest_at_400_°C": "Rh(acac)3 → Rh(acac)2 + acac", "log10 of a ceiling on the calculated channels' forward rate per second at 200, 300 and 400 °C": {"ωB97M-V": [-8.3, -3.0, 0.8], "PBE0-D3(BJ)": [-8.3, -2.9, 0.8], "r²SCAN-D4": [-11.1, -5.8, -1.7], "ωB97M(2)": [-11.8, -5.9, -1.7]}}, "B2H6": {"fastest_at_400_°C": "BH3 → BH + H2", "doubts": ["These are the rates of the route through single BH3 alone, and neither the vapour's rate nor a ceiling on it: at 300 °C it's mostly oligomers, which may decompose far faster by themselves.", "The splitting of B2H6 isn't counted as decomposition. In ωB97M-V, under 0.1% of the formula units in 10 Pa are single BH3 at 100 °C, and 12.3% at 400 °C. The total lacks their reactions with each other, and the oligomers' own channels."], "log10 of the calculated channels' forward rate per second at 200, 300 and 400 °C": {"ωB97M-V": [-31.9, -23.5, -17.6], "PBE0-D3(BJ)": [-34.6, -25.7, -19.4], "r²SCAN-D4": [-33.9, -25.1, -19.0], "ωB97M(2)": [-32.9, -24.3, -18.2], "CCSD(T)": [-30.6, -22.4, -16.6]}}}}, "simulated_growth": {"about": "Simulated every 25 °C. Growth is the metal's atoms a nm² in the last cycle, and counts from 0.15. It's unlimited, as in chemical vapour deposition, if it's over 30 or if a dose of the precursor by itself still deposits over a quarter as much after 200 to 1,900 s of it, on the shared steps, which lack any traps or routes that this cycle's add. That deposit may then still be changing, by tenfold or more. What one reactant deposits otherwise is named at about that share, and etching is a net loss of the metal. Such rates assume an endless supply of gas. Self-limited growth needn't be saturated, since the cycle may clear the residues that stop a reactant by itself. A window is where growth is self-limited, the metal's share of the deposit is within 9 at.% of the film's, the precursor doesn't go on depositing with its residues, and no foreign solid is named. One is named only if it's favoured at the end of every dose (in unlimited growth, of the precursor's), among the elements and the incomplete set of compounds, nearly all binary, that were calculated. The face also has to hold over one atom a nm² of each of its foreign elements, even if only in whole ligands, so a solid may be favoured within a window too. Of several, the one that gains most for each of its atoms is named, though another may be more stable. All four functionals put every checked deposition from a halide, a carbonyl or RuO4 too far uphill, by about half of its enthalpy's mean size, so a lack of growth, or etching, may be false even where they agree.", "doubt": "The precursor's carbon has no sink in the model's main runs, so any that stays shuts the face, and limits the growth by assumption. A lack of deposition by the precursor alone, or a window's upper end, is therefore no sign that it's stable. In the other limit, if its carbon can also become graphite with no barrier, which may be too easy, the precursor alone first goes on depositing at 225 °C in rev-vdW-DF2. Only bare C atoms and chains become graphite, so any other fragments can jam the face, and delay that by over 100 K. Near or below the simulated amounts of B*, DFT's layers rebuild the face or react, so their saturation is unsure, and a real face may go on reacting.", "rev-vdW-DF2": {"outcomes": {"50 to 100 °C": "no growth of Rh, with solid B13C2 favoured", "125 to 650 °C": "no growth of Rh, with solid B favoured"}, "°C": [100, 150, 200, 250, 300, 350, 400], "Rh in a cycle": [0, 0, 0, 0, 0, 0, 0], "Rh from the precursor alone, with no sink for its carbon": [0, 0, 0, 0, 0, 0, 0], "Rh from the precursor alone, if its residues can form solids, and its carbon graphite, with no barrier": [0, 0, 0.063, 1.3, 15, 120, 770], "C left in broken ligands by its first dose": [8.2, 8.8, 8.0, 7.2, 6.6, 5.9, 5.2], "at_400_°C_where_the_cycles_give_no_growth": {"left_on_each_nm2": {"B*": 25, "C*": 3.8, "C2*": 1.1}, "most_limiting_step": "The face is still slowly filling with C, of which the doses remove less than they bring."}}, "r²SCAN+rVV10": {"outcomes": {"50 to 100 °C": "no growth of Rh, with solid B13C2 favoured", "125 to 650 °C": "no growth of Rh, with solid B favoured"}, "°C": [100, 150, 200, 250, 300, 350, 400], "Rh in a cycle": [0, 0, 0, 0, 0, 0, 0], "Rh from the precursor alone, with no sink for its carbon": [0, 0.0091, 0, 0, 0, 0, 0], "Rh from the precursor alone, if its residues can form solids, and its carbon graphite, with no barrier": [0, 0.02, 0.038, 0.66, 7.9, 73, 460], "C left in broken ligands by its first dose": [8.3, 8.5, 11, 7.8, 7.9, 7.7, 7.3], "at_400_°C_where_the_cycles_give_no_growth": {"left_on_each_nm2": {"B*": 25, "C2*": 3.0, "C*": 2.9}, "most_limiting_step": "The face is still slowly filling with C, of which the doses remove less than they bring."}}, "optB88-vdW": {"outcomes": {"50 to 75 °C": "no growth of Rh, with solid B13C2 favoured", "100 to 650 °C": "no growth of Rh, with solid B favoured"}, "°C": [100, 150, 200, 250, 300, 350, 400], "Rh in a cycle": [0, 0, 0, 0, 0, 0, 0], "Rh from the precursor alone, with no sink for its carbon": [0.005, 0, 0, 0, 0, 0, 0], "Rh from the precursor alone, if its residues can form solids, and its carbon graphite, with no barrier": [0.0052, 0.014, 0.28, 5.0, 55, 430, 2500], "C left in broken ligands by its first dose": [8.8, 9.8, 8.0, 7.5, 7.0, 6.2, 5.3], "at_400_°C_where_the_cycles_give_no_growth": {"left_on_each_nm2": {"B*": 25, "C*": 3.2, "C2*": 1.7}, "most_limiting_step": "The face is still slowly filling with C, of which the doses remove less than they bring."}}, "RPBE": {"outcomes": {"50 to 650 °C": "no growth of Rh, with solid B favoured"}, "°C": [100, 150, 200, 250, 300, 350, 400], "Rh in a cycle": [0, 0, 0, 0, 0, 0, 0], "Rh from the precursor alone, with no sink for its carbon": [0, 0, 0, 0, 0, 0, 0], "Rh from the precursor alone, if its residues can form solids, and its carbon graphite, with no barrier": [0, 0, 0, 0, 0, 0, 0], "C left in broken ligands by its first dose": [0, 0, 0, 0, 0, 0, 0], "at_400_°C_where_the_cycles_give_no_growth": {"left_on_each_nm2": {"B*": 25}}}, "rev-vdW-DF2, if every adsorbate crowds every other": {"50 to 300 °C": "no growth of Rh, with solid RhB favoured", "325 °C": "no growth of Rh, with solid B favoured", "350 to 600 °C": "no growth of Rh, with solid RhB favoured", "625 to 650 °C": "no growth of Rh, with solid B favoured"}}, "one_simulated_cycle": {"about": "Cycle 100 of rev-vdW-DF2's simulation at 400 °C, on each nm². Only the largest amounts are given.", "doses": [{"dose": "Rh(acac)3", "gases_given_off_less_taken_up": {}, "left_after_its_purge": {"B*": 25, "C*": 3.8, "C2*": 1.1}}, {"dose": "B2H6", "gases_given_off_less_taken_up": {}, "left_after_its_purge": {"B*": 25, "C*": 3.8, "C2*": 1.1}}], "atoms_still_piling_up_in_each_cycle": {"C": 0.0055}}, "simulated_window_up_to_400_°C": {"rev-vdW-DF2": "none", "r²SCAN+rVV10": "none", "optB88-vdW": "none", "RPBE": "none", "agreement": "No functional has one.", "rev-vdW-DF2, if every adsorbate crowds every other": "none"}}